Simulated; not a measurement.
{"formula": "Sr3Zn2Ge4", "space_group": "C2/m", "property": "electric field gradients and quadrupole couplings", "method": {"name": "r²SCAN", "program": "dft", "known_error": "In our tests on 74 crystals, 83 quadrupole couplings of various elements lay typically 10% from the measured ones, and within 25% four times in five, though small ones can be far off."}, "notes": ["The gradients are for atoms at rest. Vzz is the tensor's principal value of largest size. A coupling is the size of eQVzz/h, for the isotope's tabulated quadrupole moment Q (Stone, IAEA, INDC(NDS)-0833, 2021). A site's number counts its element's sites in the structure's order."], "caution": "Some of these results are doubtful; see the notes after them.", "values": {"sites": {"Sr1": {"Vzz_1e21_V_per_m2": 1.84, "asymmetry": 0.92, "isotope": "87Sr", "quadrupole_coupling_size_MHz": 13.5, "highest_NQR_line_MHz": 2.1}, "Sr2": {"Vzz_1e21_V_per_m2": -1.16, "asymmetry": 0.41, "isotope": "87Sr", "quadrupole_coupling_size_MHz": 8.58, "highest_NQR_line_MHz": 1.41}, "Zn": {"Vzz_1e21_V_per_m2": 7.52, "asymmetry": 0.23, "Vzz_axis": "at 90° to its shortest bond (to Ge)", "isotope": "67Zn", "quadrupole_coupling_size_MHz": 22.2, "highest_NQR_line_MHz": 6.59}, "Ge1": {"Vzz_1e21_V_per_m2": 8.7, "asymmetry": 0.12, "isotope": "73Ge", "quadrupole_coupling_size_MHz": 41.2, "highest_NQR_line_MHz": 6.86}, "Ge2": {"Vzz_1e21_V_per_m2": 10.7, "asymmetry": 0.79, "isotope": "73Ge", "quadrupole_coupling_size_MHz": 50.8, "highest_NQR_line_MHz": 8.02}}}, "structure": {"cell": {"a": 11.892, "b": 4.296, "c": 8.694, "beta": 96.11}, "sites": [["Sr", "2a", 0, 0, 0], ["Sr", "4i", 0.3386, 0, 0.3296], ["Zn", "4i", 0.3845, 0, 0.7122], ["Ge", "4i", 0.0608, 0, 0.3885], ["Ge", "4i", 0.2925, 0, 0.9511]], "relaxed_in": "r²SCAN", "starting_structure": "a calculated one from the Alexandria database"}, "ground_state": {"method": "r²SCAN", "program": "dft", "energy_above_hull_meV_per_atom": 0, "magnetic_order": "none"}, "notes_on_the_results": {"notes": ["At Sr1, Sr2, Ge1 and Ge2, a coarser mesh of k-points may change the gradient by up to a quarter, or by 0.04 × 10²¹ V/m² where it is small.", "Where the asymmetry is near 1, Vzz's sign and axis say little."]}, "run_times": {"this_property": ["r²SCAN single point with electric field gradients, 2 runs (9 atoms): 21 s (810 k-points) and 34 s (1,920 k-points) on 16 vCPUs (AMD EPYC)."]}}